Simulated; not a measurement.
{"series": "elimination from an adsorbed fragment, as the crystal changes (reaction: PH₂* + H* → PH* + H₂(g); face: (001)-2×1; cover of the other sites: H; site: neighbouring atoms of two dimers in one row)", "what_changes": "the crystal", "about": "These values are gathered from the members' own records, and the series may have further members that aren't given here. A pair of members is compared in the methods that have both. The methods disagree on it if two put it in opposite orders, each by more than any stated margin, and it's otherwise too close to tell if one is within that margin. Signs are counted likewise. A percentage is null where the mean size is within the margin. Agreement between methods doesn't show that they're right.", "quantities": [{"quantity": "the barrier from the lowest earlier minimum on the surface to the saddle, in eV", "methods_and_checks": [{"for": ["Ge, at neighbouring atoms of two dimers in one row (Ge–PH₂ and Ge–H)"], "about": "Plane-wave PAW DFT on slabs in the DFT code, with no zero-point terms. A learned potential proposed the structures, r²SCAN+rVV10 converged them, and any other method is a single point on those. This sort of step hasn't been checked against measurements. Where 17 of our saddles' energies from the gas were set against experiments, mostly for small molecules on silicon and metals, r²SCAN+rVV10 was off by 0.38 eV on average (70% of their mean size), and too low in 16. On the same structures the error was 0.30 eV (55%) in rev-vdW-DF2, 0.28 eV (51%) in RPBE. RPBE has no dispersion term, so can put a state that dispersion binds, as it does a large adsorbed molecule, far too high. The methods' agreement is therefore also counted without it."}, {"for": ["Si, at neighbouring atoms of two dimers in one row (Si–PH₂ and Si–H)"], "about": "Plane-wave PAW DFT on slabs in the DFT code, with no zero-point terms. A learned potential proposed the structures, r²SCAN+rVV10 converged them, and any other method is a single point on those. This sort of step hasn't been checked against measurements. Where 17 of our saddles' energies from the gas were set against experiments, mostly for small molecules on silicon and metals, r²SCAN+rVV10 was off by 0.38 eV on average (70% of their mean size), and too low in 16. On the same structures the error was 0.30 eV (55%) in rev-vdW-DF2, 0.28 eV (51%) in RPBE. RPBE has no dispersion term, so can put a state that dispersion binds, as it does a large adsorbed molecule, far too high. The methods' agreement is therefore also counted without it. A value “on a cluster” is a hybrid's on the slab, corrected to the named method on a cluster that is cut from it, and so isn't independent of that hybrid's."}], "members": [{"member": "Ge, at neighbouring atoms of two dimers in one row (Ge–PH₂ and Ge–H)", "note": "Its own record lists a doubt.", "r²SCAN+rVV10": 2.05, "HSE06-D3(BJ)": 2.12, "rev-vdW-DF2": 1.89, "RPBE": 1.9}, {"member": "Si, at neighbouring atoms of two dimers in one row (Si–PH₂ and Si–H)", "r²SCAN+rVV10": 2.38, "HSE06-D3(BJ)": 2.42, "rev-vdW-DF2": 2.3, "RPBE": 2.28}], "agreement": {"margin": 0.03, "all methods but RPBE": {"on_each_member's_sign": {"agree": 2, "disagree": 0}, "on_each_pair's_order": {"agree": 1, "disagree": 0}}, "all methods": {"on_each_member's_sign": {"agree": 2, "disagree": 0}, "on_each_pair's_order": {"agree": 1, "disagree": 0}}, "HSE06-D3(BJ) against r²SCAN+rVV10": {"on_each_member's_sign": {"agree": 2, "disagree": 0}, "on_each_pair's_order": {"agree": 1, "disagree": 0}, "mean_difference": 0.055, "mean_absolute_difference_as_percent_of_the_mean_size": 2.5, "mean_absolute_difference_in_changes_between_members_as_percent_of_their_mean_size": 9.1}, "rev-vdW-DF2 against r²SCAN+rVV10": {"on_each_member's_sign": {"agree": 2, "disagree": 0}, "on_each_pair's_order": {"agree": 1, "disagree": 0}, "mean_difference": -0.12, "mean_absolute_difference_as_percent_of_the_mean_size": 5.4, "mean_absolute_difference_in_changes_between_members_as_percent_of_their_mean_size": 24.2}, "RPBE against r²SCAN+rVV10": {"on_each_member's_sign": {"agree": 2, "disagree": 0}, "on_each_pair's_order": {"agree": 1, "disagree": 0}, "mean_difference": -0.125, "mean_absolute_difference_as_percent_of_the_mean_size": 5.6, "mean_absolute_difference_in_changes_between_members_as_percent_of_their_mean_size": 15.2}}}, {"quantity": "the largest rise on the whole way from the reactants to the products, any desorption included, in eV", "methods_and_checks": [{"for": ["Ge, at neighbouring atoms of two dimers in one row (Ge–PH₂ and Ge–H)"], "about": "Plane-wave PAW DFT on slabs in the DFT code, with no zero-point terms. A learned potential proposed the structures, r²SCAN+rVV10 converged them, and any other method is a single point on those. This sort of step hasn't been checked against measurements. Where 17 of our saddles' energies from the gas were set against experiments, mostly for small molecules on silicon and metals, r²SCAN+rVV10 was off by 0.38 eV on average (70% of their mean size), and too low in 16. On the same structures the error was 0.30 eV (55%) in rev-vdW-DF2, 0.28 eV (51%) in RPBE. RPBE has no dispersion term, so can put a state that dispersion binds, as it does a large adsorbed molecule, far too high. The methods' agreement is therefore also counted without it."}, {"for": ["Si, at neighbouring atoms of two dimers in one row (Si–PH₂ and Si–H)"], "about": "Plane-wave PAW DFT on slabs in the DFT code, with no zero-point terms. A learned potential proposed the structures, r²SCAN+rVV10 converged them, and any other method is a single point on those. This sort of step hasn't been checked against measurements. Where 17 of our saddles' energies from the gas were set against experiments, mostly for small molecules on silicon and metals, r²SCAN+rVV10 was off by 0.38 eV on average (70% of their mean size), and too low in 16. On the same structures the error was 0.30 eV (55%) in rev-vdW-DF2, 0.28 eV (51%) in RPBE. RPBE has no dispersion term, so can put a state that dispersion binds, as it does a large adsorbed molecule, far too high. The methods' agreement is therefore also counted without it. A value “on a cluster” is a hybrid's on the slab, corrected to the named method on a cluster that is cut from it, and so isn't independent of that hybrid's."}], "members": [{"member": "Ge, at neighbouring atoms of two dimers in one row (Ge–PH₂ and Ge–H)", "note": "Its own record lists a doubt.", "r²SCAN+rVV10": 2.05, "HSE06-D3(BJ)": 2.12, "rev-vdW-DF2": 1.89, "RPBE": 1.9}, {"member": "Si, at neighbouring atoms of two dimers in one row (Si–PH₂ and Si–H)", "r²SCAN+rVV10": 2.38, "HSE06-D3(BJ)": 2.42, "rev-vdW-DF2": 2.3, "RPBE": 2.28}], "agreement": {"margin": 0.03, "all methods but RPBE": {"on_each_member's_sign": {"agree": 2, "disagree": 0}, "on_each_pair's_order": {"agree": 1, "disagree": 0}}, "all methods": {"on_each_member's_sign": {"agree": 2, "disagree": 0}, "on_each_pair's_order": {"agree": 1, "disagree": 0}}, "HSE06-D3(BJ) against r²SCAN+rVV10": {"on_each_member's_sign": {"agree": 2, "disagree": 0}, "on_each_pair's_order": {"agree": 1, "disagree": 0}, "mean_difference": 0.055, "mean_absolute_difference_as_percent_of_the_mean_size": 2.5, "mean_absolute_difference_in_changes_between_members_as_percent_of_their_mean_size": 9.1}, "rev-vdW-DF2 against r²SCAN+rVV10": {"on_each_member's_sign": {"agree": 2, "disagree": 0}, "on_each_pair's_order": {"agree": 1, "disagree": 0}, "mean_difference": -0.12, "mean_absolute_difference_as_percent_of_the_mean_size": 5.4, "mean_absolute_difference_in_changes_between_members_as_percent_of_their_mean_size": 24.2}, "RPBE against r²SCAN+rVV10": {"on_each_member's_sign": {"agree": 2, "disagree": 0}, "on_each_pair's_order": {"agree": 1, "disagree": 0}, "mean_difference": -0.125, "mean_absolute_difference_as_percent_of_the_mean_size": 5.6, "mean_absolute_difference_in_changes_between_members_as_percent_of_their_mean_size": 15.2}}}, {"quantity": "the reaction energy, in eV", "methods_and_checks": [{"for": ["Ge, at neighbouring atoms of two dimers in one row (Ge–PH₂ and Ge–H)"], "about": "Plane-wave PAW DFT on slabs in the DFT code, with no zero-point terms. A learned potential proposed the structures, r²SCAN+rVV10 converged them, and any other method is a single point on those. This sort of step hasn't been checked against measurements. Where 17 of our saddles' energies from the gas were set against experiments, mostly for small molecules on silicon and metals, r²SCAN+rVV10 was off by 0.38 eV on average (70% of their mean size), and too low in 16. On the same structures the error was 0.30 eV (55%) in rev-vdW-DF2, 0.28 eV (51%) in RPBE. RPBE has no dispersion term, so can put a state that dispersion binds, as it does a large adsorbed molecule, far too high. The methods' agreement is therefore also counted without it."}, {"for": ["Si, at neighbouring atoms of two dimers in one row (Si–PH₂ and Si–H)"], "about": "Plane-wave PAW DFT on slabs in the DFT code, with no zero-point terms. A learned potential proposed the structures, r²SCAN+rVV10 converged them, and any other method is a single point on those. This sort of step hasn't been checked against measurements. Where 17 of our saddles' energies from the gas were set against experiments, mostly for small molecules on silicon and metals, r²SCAN+rVV10 was off by 0.38 eV on average (70% of their mean size), and too low in 16. On the same structures the error was 0.30 eV (55%) in rev-vdW-DF2, 0.28 eV (51%) in RPBE. RPBE has no dispersion term, so can put a state that dispersion binds, as it does a large adsorbed molecule, far too high. The methods' agreement is therefore also counted without it. A value “on a cluster” is a hybrid's on the slab, corrected to the named method on a cluster that is cut from it, and so isn't independent of that hybrid's."}], "members": [{"member": "Ge, at neighbouring atoms of two dimers in one row (Ge–PH₂ and Ge–H)", "note": "Its own record lists a doubt.", "r²SCAN+rVV10": 1.35, "HSE06-D3(BJ)": 1.44, "rev-vdW-DF2": 1.05, "RPBE": 0.99}, {"member": "Si, at neighbouring atoms of two dimers in one row (Si–PH₂ and Si–H)", "r²SCAN+rVV10": 1.53, "HSE06-D3(BJ)": 1.59, "rev-vdW-DF2": 1.35, "RPBE": 1.27}], "agreement": {"margin": 0.03, "all methods but RPBE": {"on_each_member's_sign": {"agree": 2, "disagree": 0}, "on_each_pair's_order": {"agree": 1, "disagree": 0}}, "all methods": {"on_each_member's_sign": {"agree": 2, "disagree": 0}, "on_each_pair's_order": {"agree": 1, "disagree": 0}}, "HSE06-D3(BJ) against r²SCAN+rVV10": {"on_each_member's_sign": {"agree": 2, "disagree": 0}, "on_each_pair's_order": {"agree": 1, "disagree": 0}, "mean_difference": 0.075, "mean_absolute_difference_as_percent_of_the_mean_size": 5.2, "mean_absolute_difference_in_changes_between_members_as_percent_of_their_mean_size": 16.7}, "rev-vdW-DF2 against r²SCAN+rVV10": {"on_each_member's_sign": {"agree": 2, "disagree": 0}, "on_each_pair's_order": {"agree": 1, "disagree": 0}, "mean_difference": -0.24, "mean_absolute_difference_as_percent_of_the_mean_size": 16.7, "mean_absolute_difference_in_changes_between_members_as_percent_of_their_mean_size": 66.7}, "RPBE against r²SCAN+rVV10": {"on_each_member's_sign": {"agree": 2, "disagree": 0}, "on_each_pair's_order": {"agree": 1, "disagree": 0}, "mean_difference": -0.31, "mean_absolute_difference_as_percent_of_the_mean_size": 21.5, "mean_absolute_difference_in_changes_between_members_as_percent_of_their_mean_size": 55.6}}}]}